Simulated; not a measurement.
{"formula": "SrDyF5", "space_group": "C2/c", "property": "refractive index and optical absorption", "method": {"name": "r²SCAN by independent particles, moved to HSE06's gap, without excitons, local fields, phonons or spin–orbit coupling", "program": "our DFT code", "known_error": "We have no test with 4f electrons held in the core, and in our tests on 54 other crystals with direct gaps over 1.2 eV, it missed the refractive index measured below the gap by 3% on average."}, "notes": ["The 4f electrons of Dy are held in the core, so every transition from or to them is missing, and the real crystal can absorb light below these onsets.", "The onsets rest on HSE06's gap, which is too narrow in such halides, and leave out excitons, which lower a real edge and so take back part of that error. In our tests on five, that gap lay from 1.5 eV under the measured edge of absorption to 0.3 above it.", "The remaining notes are on the crystal's structure and ground state.", "Dy is calculated as trivalent, with its 4f electrons held in the core, so their moment and levels are left out. Its PAW file is pslibrary's, regenerated with an added f projector that was set by agreement with VASP.", "The gap in r²SCAN is usually too narrow, but the 4f levels that are left out, above all Pr's and Tb's, can really lie inside a wide gap, and make the real one narrower still."], "structure": {"cell": {"a": 4.281, "b": 15.641, "c": 5.667, "beta": 93.21}, "sites": [["Sr", "4e", 0, 0.1764, 0.25], ["Dy", "4e", 0, 0.4239, 0.25], ["F", "4e", 0, 0.876, 0.25], ["F", "8f", 0.0082, 0.3107, 0.001], ["F", "8f", 0.2353, 0.4618, 0.6024]], "relaxed_in": "r²SCAN", "starting_structure": "a calculated one from the Alexandria database"}, "values": {"refractive_index_at_long_wavelengths": 1.52, "electronic_permittivity": 2.32, "refractive_index_at_589_nm": 1.53, "refractive_index_at_589_nm_by_polarisation": {"at 40° from a": 1.52, "at 43° from c": 1.54, "along b": 1.54}, "birefringence_at_long_wavelengths": 0.02, "birefringence_at_589_nm": 0.021, "abbe_number": 110, "onset_of_direct_absorption_at_1_per_μm_eV": 9.63, "onset_above_band_gap_eV": 0.15, "onset_of_direct_absorption_at_10_per_μm_eV": 10.46, "direct_absorption_at_589_nm_per_μm": 0, "efficiency_of_an_ideal_solar_cell_0.5_μm_thick_by_direct_absorption_percent": 0.0}, "ground_state": {"method": "r²SCAN", "program": "our DFT code", "energy_above_hull_meV_per_atom": 17, "magnetic_order_without_4f_moments": "none"}, "notes_on_the_results": {"notes": ["Every transition is moved up by 1.42 eV, which makes the least direct gap 9.48 eV, as in HSE06. That is also its band gap.", "The transition across r²SCAN's least direct gap, at Γ, is weak: its Kane energy 2|p|²/m is 0.96 eV, as a mean over polarisations. The first transition at that point whose mean Kane energy is 1 eV or more lies 0.26 eV higher.", "Some polarisation reaches 1 per μm at 9.50 eV, and at 9.80 eV all of them do, a spread of 0.30 eV. The first polarisation lies nearly perpendicular to the bc plane and the last at 26° from c, 70° apart.", "Up to 16 eV, the mean ε₂, smoothed by 0.1 eV, has a peak of 4.7 at 12.9 eV."]}, "run_times": {"this_property": ["Our DFT code, HSE06 single point with band energies (14 atoms, 36 k-points, bands at 5 k-points): 1.9 min on 16 vCPUs (Intel Xeon).", "Our DFT code, r²SCAN single point with independent-particle optics (14 atoms, 108 k-points, 127 bands, k·p interpolation between the k-points): 2.1 min on 4 vCPUs (Intel Xeon).", "Our DFT code, r²SCAN single point with independent-particle optics (14 atoms, 108 k-points, 1 k-point for the optics, 54 empty bands): 26 s on 4 vCPUs (Intel Xeon).", "Together these used 40 vCPU-minutes."]}}